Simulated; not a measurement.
{"formula": "HfTiZn", "space_group": "P4/mmm", "property": "Bader charges", "method": {"name": "r²SCAN, with Bader's analysis of the density", "program": "our DFT code", "known_error": "In our tests on over 100 crystals, our DFT code's and VASP's mean charges of an element differed by 0.01 e in the median, and by about 0.3 e at most, in perchlorates, where our DFT code's match a calculation with all the electrons."}, "notes": ["Sites are numbered by element in the order of the structure's list, and are given only where an element's atoms differ by 0.05 e or more.", "A Bader charge is not an oxidation state: in a salt it's usually smaller, and in an alloy it also counts how the atoms share the space.", "Our own script averages the atoms' charges, and gives any maximum of the density on a bond between two like atoms of a non-metal or metalloid to those atoms.", "Electrons between the atoms, as in an electride, count as an atom's unless the density has a maximum there.", "The values leave out spin–orbit coupling."], "caution": "The crystal's structure or ground state is in some doubt; see the notes after the results.", "structure": {"cell": {"a": 3.151, "c": 10.768}, "sites": [["Hf", "2g", 0, 0, 0.3298], ["Ti", "2h", 0.5, 0.5, 0.1511], ["Zn", "1a", 0, 0, 0], ["Zn", "1d", 0.5, 0.5, 0.5]], "relaxed_in": "r²SCAN", "starting_structure": "a calculated one from the Open Quantum Materials Database"}, "values": {"mean_charges_e": {"Hf": 0.24, "Ti": 0.89, "Zn": -1.14}, "charges_of_unlike_sites_e": {"Zn1": -1.16, "Zn2": -1.11}, "mean_basin_volumes_Å3": {"Hf": 20.3, "Ti": 13.2, "Zn": 19.9}}, "ground_state": {"method": "r²SCAN", "program": "our DFT code", "energy_above_hull_meV_per_atom": 18, "magnetic_order": "none"}, "notes_on_the_results": {"notes": ["The remaining notes are on the crystal's structure and ground state.", "Another structure of this formula, one from OQMD in space group P4/nmm, lies 9 meV per atom below the crystal."]}, "run_times": {"this_property": ["Our DFT code, r²SCAN single point with Bader charges (6 atoms, 768 k-points): 24 s on 4 vCPUs (AMD EPYC)."]}}